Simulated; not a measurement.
{"property": "XPS core-level shifts at a defect", "host": "wurtzite ZnO", "formula": "ZnO", "space_group": "P6_3mc", "defect": "Al on a site of Zn next to Cu on a site of Zn", "symbol": "Al_Zn–Cu_Zn(0)", "charge": 0, "series": ["Core-level shifts of Al in wurtzite ZnO", "Core-level shifts of the host's atoms around a guest on a site of Zn next to Cu on a site of Zn in wurtzite ZnO"], "method": "Every value is calculated by DFT, and not measured, in the plane-wave PAW program VASP 6.6.1. The cell has 140 sites, on a lattice from r²SCAN in our DFT code, with one mean-value k-point, a cutoff of 410 eV, a finer grid for the density than usual and the PAW files Al_GW, Cu, O and Zn. The start is the lowest state of this charge in an earlier search of many sites, shapes and spins, in r²SCAN and HSE06. Its relaxation is in the meta-GGA r²SCAN, as a closed shell. That state's bonds, charges and core levels are used to choose at most three atoms, within 5.5 Å of the defect. On that structure, r²SCAN, the screened hybrid HSE06 and the GGA PBEsol give each one's binding energy as the difference of two total energies (ΔSCF), without and with a whole core hole. Its electron leaves the cell, the valence electrons relax, and the atoms and the other core electrons are held. The hole has no spin, and there is no spin–orbit coupling. Such an energy holds a constant of the PAW file, so only its shift is given, from a reference in the same supercell. Our own code aligns each cell with the perfect one by its far atoms' core levels, and takes out the potential of a charged defect's images, as Kumagai and Oba's point charges (Phys. Rev. B 89, 195205) in the crystal's calculated static permittivity. Bader charges are from critic2, with the smooth valence density summed in the whole density's basins, so they can differ from all-electron ones. The warm-ups start from neutral atoms' density, which in a charged cell draws a harmless warning from VASP's mixer (BRMIX).", "definitions": "A positive shift is to a higher binding energy. It's that between two peaks of one sample, with one Fermi level, in the limit of few defects. A defect that moves the Fermi level also moves all the peaks together, which isn't counted. A charged defect's own potential is counted, with no screening by free carriers or by a nearby defect of the other sign. The initial-state part is from the Kohn–Sham core level in the ground state, and the screening part is the rest, which is negative where the electrons screen the hole better than at the reference. The final state is the one that an SCF with a closed shell reached, and there are no satellites, widths or intensities. Few atoms lie beside a dilute defect, so a shift doesn't show that its peak could be seen. A small v is a vacancy.", "lab_check": "This method missed its lab check, whose mark was a mean miss of 25%. On 36 shifts of a host's atom with one or two known bonds changed, r²SCAN's mean miss was 0.63 eV, or 56% of the measured shifts' mean size (59% in HSE06 and 52% in PBEsol). Of the 34 that were measured at 0.3 eV or more, it gave 33 the right sign and 1 almost no shift, but it gave the smaller shift of Si–H in silicon the wrong sign. All are lines of O, C, Si, Ge or As, so no metal's line was checked, and none was measured at a lone defect in a bulk crystal. They are of the same bond at a surface, at an interface or in a film, where its strain, screening and charge differ. Our shift was too large in 13 of the 14 where our defect was charged (mostly O–H), and too small in 15 of the 22 where it was neutral. On 6 shifts between two forms of a guest, mostly in heavily doped or implanted samples, r²SCAN's mean miss was 2.55 eV (89%), with every sign right. Most of that miss is from two shifts in SiO₂ between forms of opposite charge, which it made about 2.5 times too large.", "known_error": "In our tests in r²SCAN, a cell about twice as large moved 35 shifts at 16 charged defects by a mean 0.02 eV (1.5% of their mean size) and at most 0.08, and 12 shifts at 6 neutral ones by a mean 0.04 eV (6%) and at most 0.15, at a deep defect in silicon. A cutoff of 600 eV with harder PAW files for the light elements moved 20 shifts by a mean 0.01 eV (0.7%). Like atoms' core levels in the perfect cells differ by up to 0.04 eV, and mostly by under 0.01, so a shift of under 0.1 eV means little. Searching 61 defects again, with three times the random moves, found a lower state at 7 of their 183 stable charges (4%).", "notes": ["Cu's own line isn't given, as no lone form of Cu was calculated as its reference.", "In our tests on a few gas molecules, the frozen core of this PAW file for Al put two Al 2p shifts a mean 0.15 eV (12%) off all-electron ΔSCF's in PySCF."], "lines": [{"line": "Al 2p", "atom": "Al2", "which": "the defect's own Al", "neighbours_in_r²SCAN": "4 O at 1.75 to 1.80 Å", "Bader_charge_in_r²SCAN_e": 2.47, "against": "the line of Al_Zn(+1) in the same crystal", "shift_eV": {"r²SCAN": -0.62, "HSE06": -0.66, "PBEsol": -0.58}, "agreement_between_methods": "The three methods agree on the sign. They span 0.08 eV, or 13% of their mean size.", "parts_in_r²SCAN_eV": {"initial_state": -0.61, "screening": -0.01}, "alignment_and_images_included_in_r²SCAN_eV": -0.34, "reference_sites_in_r²SCAN": [{"neighbours": "4 O at 1.79 Å", "Bader_charge_e": 2.48}]}, {"line": "O 1s", "atom": "O3", "which": "the O whose bonds the defect changes most, or one of several such, which is on or near a site of its own, 1.7 Å from the nearest part of the defect", "neighbours_in_r²SCAN": "1 Al at 1.75 Å and 2 Zn at 1.96 to 1.97 Å", "Bader_charge_in_r²SCAN_e": -1.45, "against": "the line of O in the perfect crystal", "shift_eV": {"r²SCAN": -0.1, "HSE06": -0.13, "PBEsol": -0.12}, "agreement_between_methods": "The three methods don't settle the sign, as at least one is within 0.1 eV of zero. They span 0.03 eV, or 26% of their mean size.", "parts_in_r²SCAN_eV": {"initial_state": -0.35, "screening": 0.25}, "alignment_and_images_included_in_r²SCAN_eV": 0.06, "reference_sites_in_r²SCAN": [{"neighbours": "4 Zn at 1.97 to 1.98 Å", "Bader_charge_e": -1.27}]}, {"line": "O 1s", "atom": "O5", "which": "of the O at and around the defect, the one with the largest positive initial-state shift, which is on or near a site of its own, 1.8 Å from the nearest part of the defect", "neighbours_in_r²SCAN": "1 Al at 1.80 Å and 3 Zn at 2.02 to 2.03 Å", "Bader_charge_in_r²SCAN_e": -1.43, "against": "the line of O in the perfect crystal", "shift_eV": {"r²SCAN": 0.64, "HSE06": 0.67, "PBEsol": 0.57}, "agreement_between_methods": "The three methods agree on the sign. They span 0.10 eV, or 16% of their mean size.", "parts_in_r²SCAN_eV": {"initial_state": 0.37, "screening": 0.27}, "alignment_and_images_included_in_r²SCAN_eV": 0.06, "reference_sites_in_r²SCAN": [{"neighbours": "4 Zn at 1.97 to 1.98 Å", "Bader_charge_e": -1.27}]}], "structure_in_r²SCAN": {"shape": "One Cu lies 0.44 Å from a 4-fold site of Zn, with 4 O at 1.92 to 2.48 Å. One Al lies on a 4-fold site of Zn, with 4 O at 1.75 to 1.80 Å. Those two atoms are 3.59 Å apart.", "largest_force_eV_per_Å": 0.03, "triplet_above_the_closed_shell_at_this_structure_and_k_point_eV": 1.1, "nearest_and_most_shifted_atoms": {"columns": "atom, x, y and z (Å from the defect's middle), Bader charge (e), and initial-state shift (eV; Al 2p, O 1s and Zn 2p) from its own site in the perfect crystal, or for one of the defect's own atoms from its reference", "rows": ["Cu1 0.848 1.580 0.130 +0.70 –", "Al2 -0.847 -1.580 -0.130 +2.47 -0.61", "O3 -0.925 0.066 -0.721 -1.45 -0.35", "O4 0.622 -2.438 -0.690 -1.44 +0.33", "O5 -0.849 -1.609 1.667 -1.43 +0.37", "O6 -2.315 -2.458 -0.689 -1.44 +0.35", "O7 0.772 3.210 -0.874 -1.24 -0.19", "O8 0.788 1.133 2.008 -1.25 -0.16", "O9 2.382 0.300 -0.743 -1.25 -0.49", "Zn10 0.777 3.051 2.462 +1.26 -0.02", "Zn11 2.393 4.014 -0.129 +1.27 -0.08", "Zn12 -0.838 4.013 -0.121 +1.27 -0.09", "Zn13 2.448 0.258 2.492 +1.27 -0.12", "Zn14 3.970 1.229 -0.131 +1.27 -0.16", "Zn15 -0.809 0.301 -2.675 +1.28 +0.00", "Zn16 -0.865 0.259 2.463 +1.28 +0.10", "Zn17 -2.465 -2.516 2.482 +1.27 +0.24", "Zn18 -4.063 -1.563 -0.136 +1.27 +0.24", "Zn19 0.770 -4.381 -0.116 +1.27 +0.23"]}, "references": {"Al_Zn(+1)": "One Al lies on a 4-fold site of Zn, with 4 O at 1.79 Å."}, "primitive_cell_Å": ["3.2354 0.0000 0.0000", "-1.6177 2.8020 0.0000", "0.0000 0.0000 5.2115"], "supercell_matrix": [[2, 4, -1], [1, -3, -1], [-4, -3, -1]], "nearest_image_Å": 12.4}, "run_times": ["r²SCAN relaxation in VASP, with core levels and a triplet's single point, 2 runs (140 atoms): 917 to 2,951 s each on 16 vCPUs (AMD EPYC).", "r²SCAN relaxation of the perfect cell in VASP, with core levels (140 atoms): 606 s on 16 vCPUs (AMD EPYC).", "r²SCAN single point in VASP, and its Bader charges in critic2, 3 runs (140 atoms): 423 to 1,839 s each on 16 vCPUs (AMD EPYC).", "r²SCAN single points without a core hole and with each, in VASP, from a semilocal warm-up, 3 runs (140 atoms): 648 to 2,146 s each on 16 vCPUs (AMD EPYC).", "HSE06 single point without a core hole, in VASP, from a semilocal warm-up, 3 runs (140 atoms): 999 to 2,519 s each on 16 vCPUs (AMD EPYC, Intel Xeon).", "HSE06 single point with a core hole, in VASP, from a semilocal warm-up, 5 runs (140 atoms): 931 to 2,110 s each on 16 vCPUs (AMD EPYC, Intel Xeon).", "PBEsol single points without a core hole and with each, in VASP, from a semilocal warm-up, 3 runs (140 atoms): 407 to 1,298 s each on 16 vCPUs (AMD EPYC).", "PBEsol single point without a core hole, in VASP, from a semilocal warm-up (140 atoms): 241 s on 16 vCPUs (AMD EPYC)."]}